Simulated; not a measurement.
{"formula": "CuMnPtO6", "space_group": "P-31c", "property": "band gap", "method": {"name": "HSE06, without phonons or spin–orbit coupling", "program": "dft", "known_error": "In our tests on 44 magnetic insulators of 3d metals, HSE06 missed the measured gap, mostly an edge of absorption, by 0.7 eV on average, and was usually too wide."}, "notes": ["The least direct gap is taken within one spin.", "HSE06's band edges were sought on its k-mesh, at points where the ground state's bands lie at or near their edges, and where its own levels pointed to a narrower gap. So a place that symmetry doesn't fix is usually taken from those bands, and is only rough.", "HSE06 with spin–orbit coupling isn't set up here for magnets.", "Spin–orbit coupling, which is left out, may change this gap.", "Coordinates of k are in the reciprocal axes of the conventional cell.", "The remaining notes are on the crystal's structure and ground state.", "r²SCAN binds monovalent Cu in oxides too weakly against divalent Cu and the metal, by about 0.1 eV for each Cu atom in our test against measurement. So it makes Cu₂O unstable against CuO and Cu, though the real one is stable.", "Without a U, r²SCAN can turn an insulating oxide or halide with moments into a metal.", "The magnetic orders were compared without spin–orbit coupling, which is strong on Pt, and can change which is lowest.", "r²SCAN can give a metal moments that are too large, or that the real one lacks, and can choose the wrong order."], "caution": "Some of these results are doubtful; see the notes after them.", "structure": {"cell": {"a": 4.944, "c": 8.466}, "sites": [["Cu", "2b", 0, 0, 0], ["Mn", "2c", "1/3", "2/3", 0.25], ["Pt", "2d", "2/3", "1/3", 0.25], ["O", "12i", 0.0138, 0.3535, 0.127]], "relaxed_in": "r²SCAN", "starting_structure": "a calculated one from the Alexandria database"}, "values": {"band_gap_eV": 0.15, "gap_type": "indirect, but nearly direct", "valence_top_at": "near k = (0.26, −0.11, 0.41)", "conduction_bottom_at": "near k = (0.23, −0.11, 0.35)", "least_direct_gap_eV": 0.16, "least_direct_gap_at": "near k = (0.24, −0.12, 0.36)", "band_gap_with_spin_orbit_eV": null}, "ground_state": {"method": "r²SCAN", "program": "dft", "energy_above_hull_meV_per_atom": 117, "band_gap_eV": 0.0, "band_gap_with_spin_orbit_eV": 0.0, "magnetic_order": "ferrimagnetic", "kind_of_order_is_decided_in_this_method": false}, "notes_on_the_results": {"notes": ["At their nearest, the two edges' k-points lie 0.06 Å⁻¹ apart.", "Both edges belong to the minority spin.", "HSE06 can hold up moments and open a false gap in a compound of a 4d or 5d metal that is really a metal, as many ruthenates and molybdates are.", "The remaining notes are on the crystal's structure and ground state.", "The magnetic order is undecided, since the lowest states are too close to rank with confidence.", "The Mn ions lie on a symmetry axis and, by a rough count from the net moment, may have their d level partly filled, and no run started from a Jahn–Teller distortion that alternates from ion to ion. So r²SCAN could have missed a gap that needs such a distortion, or an order of the orbitals or charges.", "In its magnetic order, a distortion shifts atoms by up to 0.05 Å, which is averaged out in the structure that is given.", "Spin–orbit coupling takes the ground state's density of states at the Fermi level from 0.19 to 0.27 per eV per atom."]}, "run_times": {"this_property": ["HSE06 single point with band energies, 5 runs (18 atoms, 96 k-points, spin-polarised): from 2.5 min (bands at 14 k-points) to 3.2 min (bands at 15 k-points) on 16 vCPUs (AMD EPYC), summing to 14 min.", "PBEsol+U single point, 6 runs (18 atoms, 18 k-points, spin-polarised): 12 to 22 s each on 4 vCPUs (AMD EPYC), summing to 1.8 min.", "PBEsol+U search for the lowest filling of the orbitals (18 atoms, 18 k-points, spin-polarised, light settings): 33 s on 4 vCPUs (AMD EPYC).", "Together these used 4.0 vCPU-hours."]}}